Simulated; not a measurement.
{"formula": "Pt5Cu7", "space_group": "P2", "property": "Bader charges", "method": {"name": "r²SCAN, with Bader's analysis of the density", "program": "our DFT code", "known_error": "In our tests on over 100 crystals, our DFT code's and VASP's mean charges of an element differed by 0.01 e in the median, and by about 0.3 e at most, in perchlorates, where our DFT code's match a calculation with all the electrons."}, "notes": ["Sites are numbered by element in the order of the structure's list, and are given only where an element's atoms differ by 0.05 e or more.", "A Bader charge is not an oxidation state: in a salt it's usually smaller, and in an alloy it also counts how the atoms share the space.", "Our own script averages the atoms' charges, and gives any maximum of the density on a bond between two like atoms of a non-metal or metalloid to those atoms.", "Electrons between the atoms, as in an electride, count as an atom's unless the density has a maximum there.", "The values leave out spin–orbit coupling."], "values": {"mean_charges_e": {"Pt": -0.43, "Cu": 0.31}, "charges_of_unlike_sites_e": {"Pt1": -0.36, "Pt2": -0.38, "Pt3": -0.37, "Pt4": -0.51, "Pt5": -0.53, "Cu1": 0.3, "Cu2": 0.3, "Cu3": 0.34, "Cu4": 0.29, "Cu5": 0.32, "Cu6": 0.32, "Cu7": 0.26}, "mean_basin_volumes_Å3": {"Pt": 16.8, "Cu": 10.7}}, "structure": {"cell": {"a": 4.569, "b": 8, "c": 4.634, "beta": 110.05}, "sites": [["Pt", "1a", 0, 0, 0], ["Pt", "1a", 0, 0.3426, 0], ["Pt", "1b", 0, 0.1714, 0.5], ["Pt", "1b", 0, 0.5169, 0.5], ["Pt", "1c", 0.5, 0.8272, 0], ["Cu", "1a", 0, 0.6709, 0], ["Cu", "1b", 0, 0.8382, 0.5], ["Cu", "1c", 0.5, 0.1694, 0], ["Cu", "1c", 0.5, 0.5047, 0], ["Cu", "1d", 0.5, 0.0008, 0.5], ["Cu", "1d", 0.5, 0.3426, 0.5], ["Cu", "1d", 0.5, 0.6727, 0.5]], "relaxed_in": "r²SCAN", "starting_structure": "a calculated one from the Alexandria database"}, "ground_state": {"method": "r²SCAN", "program": "our DFT code", "energy_above_hull_meV_per_atom": 22, "magnetic_order": "none"}, "run_times": {"this_property": ["Our DFT code, r²SCAN single point with Bader charges (12 atoms, 528 k-points): 78 s on 16 vCPUs (Intel Xeon)."]}}